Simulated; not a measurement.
{"formula": "Ba2SrIn2", "space_group": "P4/mbm", "property": "relaxed structure and formation energy", "method": {"name": "r²SCAN", "program": "dft", "known_error": "On alloys and other crystals with few anions or none in our tests, it missed measured formation enthalpies by 0.05 eV per atom and volumes by 1.5% on average. Its competing phases and elements may have used any of our builds. Put on one zero, their energies agreed within 0.13 meV per atom in nine of ten, but about one magnetic run in fifty ended in another state."}, "notes": ["The hull is built from a list of measured and predicted phases of these elements, in the same method. Most of those were relaxed by a learned potential and then loosely by DFT, which in a few left the potential's cell as it was.", "The states at the Fermi level are averaged over about 0.1 eV.", "The formation energy is relative to bcc Ba, fcc Sr (ferromagnetic in r²SCAN, unlike the real metal; the moments lower that metal by about 8 meV per Sr atom) and tetragonal In."], "caution": "Some of these results are doubtful; see the notes after them.", "values": {"formation_energy_eV_per_atom": -0.433, "energy_above_hull_meV_per_atom": 60, "cohesive_energy_eV_per_atom": 2.57, "band_gap_eV": 0.0, "states_at_fermi_level_per_eV_per_atom": 0.87, "unenhanced_sommerfeld_coefficient_mJ_per_K2_per_mol_of_atoms": 2.04, "density_g_per_cm3": 4.51, "volume_Å3_per_atom": 43.55, "magnetic_order": "ferrimagnetic", "kind_of_order_is_decided_in_this_method": false, "net_moment_μB_per_formula_unit": 0.19, "dimensions_of_bonding": 3, "is_polar": false, "nearest_neighbours_Å": {"In–In": 2.94, "Sr–In": 3.64, "Ba–In": 3.75}, "neighbours": {"Ba": "6 In (4 at 3.75 and 2 at 3.80 Å), 4 Sr at 4.28 Å and 1 Ba at 4.42 Å", "Sr": "4 In at 3.64 Å and 8 Ba at 4.28 Å [cuboctahedron]", "In": "1 In at 2.94 Å, 2 Sr at 3.64 Å and 6 Ba (4 at 3.75 and 2 at 3.80 Å)"}, "lowest_mixture_of_other_formulas": [{"formula": "BaIn", "space_group": "Cmcm", "share_of_atoms": 0.541, "formation_energy_eV_per_atom": -0.579, "structure_is_from": "the Materials Project"}, {"formula": "Sr28In11", "space_group": "Imm2", "share_of_atoms": 0.279, "formation_energy_eV_per_atom": -0.388, "structure_is_from": "the Materials Project"}, {"formula": "Ba28In11", "space_group": "Imm2", "share_of_atoms": 0.18, "formation_energy_eV_per_atom": -0.395, "structure_is_by_analogy": true}], "energy_above_that_mixture_meV_per_atom": 60}, "structure": {"cell": {"a": 9.065, "c": 5.299}, "sites": [["Ba", "4g", 0.1724, 0.6724, 0], ["Sr", "2b", 0, 0, 0.5], ["In", "4h", 0.3854, 0.8854, 0.5]], "relaxed_in": "r²SCAN", "before_relaxation": {"source": "a calculated one from the Alexandria database", "space_group": "P4/mbm", "cell": {"a": 9.757, "c": 4.502}, "sites": [["Ba", "4g", 0.1686, 0.6686, 0], ["Sr", "2b", 0, 0, 0.5], ["In", "4h", 0.3759, 0.8759, 0.5]]}}, "notes_on_the_results": {"notes": ["DFT reaches this structure both by itself and after a learned potential has taken the relaxation's first steps. No distortion of lower symmetry was looked for, except any that an order of spins or orbitals brings, so the crystal may be unstable against one.", "The crystal's relaxation moved far from the starting structure.", "Another structure of this formula, one from Alexandria in space group C2/m, lies 39 meV per atom below the crystal. That structure has a formation energy of −0.471 eV per atom and 40.1 Å³ per atom, and is listed with 10 atoms in its primitive cell. On its own mesh of k-points, that structure's gap is zero in r²SCAN.", "The magnetic order is undecided, since a rougher run with opposed spins, which are slight within the atomic spheres, ended near or below parallel spins and wasn't followed up. DFT often gives a metal weak moments that the real one lacks, so this one's may not be real.", "In its magnetic order, a distortion shifts atoms by up to 0.03 Å, which is averaged out in the structure that is given."]}, "run_times": {"relaxation_and_ground_state": ["The learned potential PET-MAD, first guess at the structure, which DFT may not use (10 atoms): 9 s on 4 vCPUs (AMD EPYC).", "r²SCAN single point, 37 runs (10 atoms): from 6 s (72 k-points, light settings) to 1.8 min (72 k-points, spin-polarised, light settings) on 4 vCPUs, summing to 23 min.", "r²SCAN single point, 34 runs (spin-polarised, light settings): from 8 s (20 atoms, 36 k-points) to 59 s (20 atoms, 40 k-points) on 16 vCPUs, summing to 10 min.", "r²SCAN relaxation, 30 runs: from 9 s (10 atoms, 90 k-points, 5 steps) to 4.6 min (10 atoms, 250 k-points, spin-polarised, 19 steps) on 16 vCPUs, summing to 44 min.", "r²SCAN relaxation (10 atoms, 32 k-points, 2 steps): 7 s on 4 vCPUs (Intel Xeon).", "r²SCAN relaxation, 4 runs (20 atoms, spin-polarised): from 5.0 min (63 k-points, 4 steps) to 14 min (40 k-points, 8 steps) on 16 vCPUs (Intel Xeon), summing to 38 min.", "r²SCAN relaxation, 2 runs (20 atoms, 108 k-points, spin-polarised, 3 steps): 2.9 to 4.8 min each on 32 vCPUs.", "r²SCAN single point, 2 runs (20 atoms, 108 k-points, spin-polarised): 2.5 to 3.5 min each on 16 vCPUs.", "r²SCAN single point with band energies (20 atoms, 108 k-points, bands at 59 k-points, spin-polarised): 90 s on 16 vCPUs (Intel Xeon).", "Together these used 32 vCPU-hours."]}}